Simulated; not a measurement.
{"formula": "BaPd2Ga2", "space_group": "I4/mmm", "property": "relaxed structure and formation energy", "method": {"name": "r²SCAN", "program": "dft", "known_error": "On alloys and other crystals with few anions or none in our tests, it missed measured formation enthalpies by 0.05 eV per atom and volumes by 1.5% on average. Its competing phases and elements may have used any of our builds. Put on one zero, their energies agreed within 0.13 meV per atom in nine of ten, but about one magnetic run in fifty ended in another state."}, "notes": ["DFT took every step of the relaxation. No distortion of lower symmetry was looked for, except any that an order of spins or orbitals brings, so the crystal may be unstable against one.", "The hull is built from a list of measured and predicted phases of these elements, in the same method. Most of those were relaxed by a learned potential and then loosely by DFT, which in a few left the potential's cell as it was.", "In our tests the cohesive energies of 22 transition metals missed by 0.4 eV per atom on average, and a compound carries its elements' errors in proportion.", "The states at the Fermi level are averaged over about 0.1 eV.", "The formation energy is relative to bcc Ba, fcc Pd (ferromagnetic in r²SCAN, unlike the real metal; the moments lower that metal by about 10 meV per Pd atom) and α-Ga."], "caution": "Some of these results are doubtful; see the notes after them.", "values": {"formation_energy_eV_per_atom": -0.704, "energy_above_hull_meV_per_atom": 35, "cohesive_energy_eV_per_atom": 3.89, "band_gap_eV": 0.0, "states_at_fermi_level_per_eV_per_atom": 0.52, "unenhanced_sommerfeld_coefficient_mJ_per_K2_per_mol_of_atoms": 1.23, "density_g_per_cm3": 7.35, "volume_Å3_per_atom": 22.13, "magnetic_order": "none", "dimensions_of_bonding": 3, "is_polar": false, "nearest_neighbours_Å": {"Pd–Ga": 2.51, "Ba–Ga": 3.54}, "neighbours": {"Ba": "8 Ga at 3.54 Å and 8 Pd at 3.57 Å", "Pd": "4 Ga at 2.51 Å, 4 Pd at 3.15 Å and 4 Ba at 3.57 Å", "Ga": "4 Pd at 2.51 Å, 1 Ga at 3.25 Å and 4 Ba at 3.54 Å"}, "lowest_mixture_of_other_formulas": [{"formula": "BaPd3Ga2", "space_group": "Imma", "share_of_atoms": 0.8, "formation_energy_eV_per_atom": -0.776, "structure_is_from": "our own calculations"}, {"formula": "BaGa2", "space_group": "P6/mmm", "share_of_atoms": 0.2, "formation_energy_eV_per_atom": -0.577, "structure_is_from": "the Materials Project"}], "energy_above_that_mixture_meV_per_atom": 33}, "structure": {"cell": {"a": 4.455, "c": 11.149}, "sites": [["Ba", "2a", 0, 0, 0], ["Pd", "4d", 0, 0.5, 0.25], ["Ga", "4e", 0, 0, 0.3542]], "relaxed_in": "r²SCAN", "before_relaxation": {"source": "a calculated one from the Alexandria database", "space_group": "I4/mmm", "cell": {"a": 4.495, "c": 11.136}, "sites": [["Ba", "2a", 0, 0, 0], ["Pd", "4d", 0, 0.5, 0.25], ["Ga", "4e", 0, 0, 0.3577]]}}, "notes_on_the_results": {"notes": ["Started from a learned potential's guess instead, DFT relaxes the crystal into another form, which isn't clearly lower.", "The crystal lies 35 meV per atom above another structure of this formula, one built by analogy with a form of BaPt₂Ga₂, in space group P2_1/c. That structure has a formation energy of −0.739 eV per atom and 23.0 Å³ per atom, and is listed with 20 atoms in its primitive cell. On its own mesh of k-points, that structure's gap is zero in r²SCAN.", "No lower state came from starting with parallel or opposed spins."]}, "run_times": {"relaxation_and_ground_state": ["The learned potential PET-MAD, first guess at the structure, which DFT may not use (5 atoms): 13 s on 4 vCPUs (Intel Xeon).", "r²SCAN single point, 22 runs: from 8 s (5 atoms, 288 k-points, light settings) to 35 s (10 atoms, 144 k-points, spin-polarised, light settings) on 4 vCPUs (Intel Xeon), summing to 6.7 min.", "r²SCAN relaxation, 3 runs (5 atoms): from 12 s (147 k-points, 4 steps) to 20 s (400 k-points, 6 steps) on 4 vCPUs (Intel Xeon), summing to 52 s.", "r²SCAN relaxation (5 atoms, 864 k-points, 6 steps): 5 s on 16 vCPUs (AMD EPYC).", "r²SCAN single point with band energies (5 atoms, 400 k-points, bands at 184 k-points): 25 s on 4 vCPUs (Intel Xeon).", "Together these used 34 vCPU-minutes."]}}